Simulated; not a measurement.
{"material": "amorphous Hf₀.₇Ta₀.₃O₂.₁₅ on GaN", "family": "amorphous insulators on GaN and silicon carbide", "design": {"channel": "GaN", "host": "Hf", "guest": "Ta", "share": 0.3, "nitrogen": 0}, "what": "one periodic stack of amorphous Hf₀.₇Ta₀.₃O₂.₁₅ and GaN(0001), with two interfaces", "formula": "Ga120Hf23Ta10H18N120O80", "method": "Quenched from the melt with the learned potential PET-MAD, and partly relaxed in r²SCAN with the channel's inner planes held. The barriers use this stack's line-up, HSE06 edges for the channel, and dielectric-dependent PBE0 edges for the vibrating glass. The channel is two mirrored halves, whose backs are capped with hydrogen and face each other across a gap.", "check_against_measurements": {"summary": "Barriers for holes were compared with 18 photoemission values from three groups, mostly of simple oxides on GaN. A change of insulator within one group's values was 0.63 eV off, against 1.03 eV for predicting no change, but among the metal oxides alone it was hardly better than predicting no change. Barriers for electrons failed the same check (1.6 eV off, no better than no change), and oxynitrides, the interface's own dipole and the other properties are unchecked.", "properties": {"barrier for holes": {"bar": "missed, with an error in a change of 0.63 eV, where 0.5 was allowed and predicting no change gives 1.03", "least_change_taken_as_resolved": "0.65 eV"}}, "failed": {"barrier for electrons": "an error in a change of 1.63 eV, against a bar of 0.50 and 1.60 for predicting no change"}}, "known_limit": "Against 12 measured cases on GaN and SiC, ten of this method's conduction edges were within about 0.8 eV, as often high as low. MgO's was about 3 eV too low, and that of an oxide of Al and Ti 1.5 eV too high. So a change in the barrier for electrons between insulators was no better than predicting none.", "caveats": ["By our own rule, a cell is partly crystallised if its cations' strongest Bragg peak is over half a perfect crystal's. Glassy ones have 0.15 to 0.4 of it, and some lie between.", "The hybrid's gaps of these glasses can miss those of real films by about 2 eV either way. Silica's is 9.9 eV against a measured 8.9 (Afanas'ev and Stesmans, 2000), and MgO's barriers on GaN are 2.3 eV for holes and 0.1 for electrons, against a measured 1.2 and 2.8 (Supardan and colleagues, 2019)."], "against_photoemission": "This very pair wasn't compared. In the check's HfO₂ on GaN, the barrier for holes is 0.31 eV above the median of 2 series of measurements (whose values span 1.3 eV). This design may miss by another amount.", "quench_ps": 13.8, "partly_crystallised": false, "strongest_bragg_peak_of_the_cations": 0.347, "barriers_ev": {"electrons": 1.223, "holes": 1.374}, "r2scan_gap_at_one_k_point_ev": 2.258, "largest_force_left_ev_angstrom": 0.033, "structure_from_learned_potential": {"lattice_angstrom": [[9.567, 5.524, 0.0], [-9.567, 5.524, 0.0], [0.0, 0.0, 44.175]], "sites_fractional": [["Ga", 0.998, 0.5008, 0.6342], ["Ga", 0.1698, 0.8326, 0.636], ["Ga", 0.9997, 0.0022, 0.6372], ["Ga", 0.1617, 0.332, 0.6354], ["Ga", 0.3299, 0.6635, 0.6343], ["Ga", 0.3364, 0.1655, 0.6353], ["Ga", 0.4958, 0.499, 0.6352], ["Ga", 0.6692, 0.8293, 0.635], ["Ga", 0.498, 0.9957, 0.6322], ["Ga", 0.6678, 0.3348, 0.635], ["Ga", 0.8357, 0.666, 0.6336], ["Ga", 0.8292, 0.1623, 0.6345], ["N", 0.1652, 0.6663, 0.6199], ["N", 0.3322, 0.9973, 0.6195], ["N", 0.1672, 0.1662, 0.6222], ["N", 0.3272, 0.4957, 0.6201], ["N", 0.5009, 0.8277, 0.6204], ["N", 0.5009, 0.3345, 0.6211], ["N", 0.6671, 0.6635, 0.6206], ["N", 0.834, 0.998, 0.6203], ["N", 0.665, 0.1665, 0.6206], ["N", 0.8329, 0.5001, 0.6194], ["N", 0.0036, 0.8371, 0.6221], ["N", 0.9946, 0.3316, 0.6208], ["Ga", 0.1666, 0.667, 0.5762], ["Ga", 0.3326, 0.9994, 0.576], ["Ga", 0.1666, 0.1664, 0.5772], ["Ga", 0.3323, 0.4992, 0.5763], ["Ga", 0.5002, 0.8319, 0.5762], ["Ga", 0.5002, 0.3336, 0.5768], ["Ga", 0.6665, 0.6661, 0.5764], ["Ga", 0.8338, 0.9996, 0.5764], ["Ga", 0.6669, 0.1673, 0.5762], ["Ga", 0.8334, 0.4999, 0.5758], ["Ga", 0.0013, 0.8346, 0.577], ["Ga", 0.9995, 0.3333, 0.5765], ["N", 0.0, 0.5, 0.5619], ["N", 0.1667, 0.8333, 0.5619], ["N", 0.0, 0.0, 0.5619], ["N", 0.1667, 0.3333, 0.5619], ["N", 0.3333, 0.6667, 0.5619], ["N", 0.3333, 0.1667, 0.5619], ["N", 0.5, 0.5, 0.5619], ["N", 0.6667, 0.8333, 0.5619], ["N", 0.5, 0.0, 0.5619], ["N", 0.6667, 0.3333, 0.5619], ["N", 0.8333, 0.6667, 0.5619], ["N", 0.8333, 0.1667, 0.5619], ["Ga", 0.0, 0.5, 0.5176], ["Ga", 0.1667, 0.8333, 0.5176], ["Ga", 0.0, 0.0, 0.5176], ["Ga", 0.1667, 0.3333, 0.5176], ["Ga", 0.3333, 0.6667, 0.5176], ["Ga", 0.3333, 0.1667, 0.5176], ["Ga", 0.5, 0.5, 0.5176], ["Ga", 0.6667, 0.8333, 0.5176], ["Ga", 0.5, 0.0, 0.5176], ["Ga", 0.6667, 0.3333, 0.5176], ["Ga", 0.8333, 0.6667, 0.5176], ["Ga", 0.8333, 0.1667, 0.5176], ["N", 0.1667, 0.6667, 0.5031], ["N", 0.3333, 1.0, 0.5031], ["N", 0.1667, 0.1667, 0.5031], ["N", 0.3333, 0.5, 0.5031], ["N", 0.5, 0.8333, 0.5031], ["N", 0.5, 0.3333, 0.5031], ["N", 0.6667, 0.6667, 0.5031], ["N", 0.8333, 1.0, 0.5031], ["N", 0.6667, 0.1667, 0.5031], ["N", 0.8333, 0.5, 0.5031], ["N", 0.0, 0.8333, 0.5031], ["N", 1.0, 0.3333, 0.5031], ["Ga", 0.1667, 0.6667, 0.4588], ["Ga", 0.3333, 1.0, 0.4588], ["Ga", 0.1667, 0.1667, 0.4588], ["Ga", 0.3333, 0.5, 0.4588], ["Ga", 0.5, 0.8333, 0.4588], ["Ga", 0.5, 0.3333, 0.4588], ["Ga", 0.6667, 0.6667, 0.4588], ["Ga", 0.8333, 1.0, 0.4588], ["Ga", 0.6667, 0.1667, 0.4588], ["Ga", 0.8333, 0.5, 0.4588], ["Ga", 0.0, 0.8333, 0.4588], ["Ga", 1.0, 0.3333, 0.4588], ["N", 0.0, 0.5, 0.4443], ["N", 0.1667, 0.8333, 0.4443], ["N", 0.0, 0.0, 0.4443], ["N", 0.1667, 0.3333, 0.4443], ["N", 0.3333, 0.6667, 0.4443], ["N", 0.3333, 0.1667, 0.4443], ["N", 0.5, 0.5, 0.4443], ["N", 0.6667, 0.8333, 0.4443], ["N", 0.5, 0.0, 0.4443], ["N", 0.6667, 0.3333, 0.4443], ["N", 0.8333, 0.6667, 0.4443], ["N", 0.8333, 0.1667, 0.4443], ["Ga", 0.0, 0.5, 0.4], ["Ga", 0.1667, 0.8333, 0.4], ["Ga", 0.0, 0.0, 0.4], ["Ga", 0.1667, 0.3333, 0.4], ["Ga", 0.3333, 0.6667, 0.4], ["Ga", 0.3333, 0.1667, 0.4], ["Ga", 0.5, 0.5, 0.4], ["Ga", 0.6667, 0.8333, 0.4], ["Ga", 0.5, 0.0, 0.4], ["Ga", 0.6667, 0.3333, 0.4], ["Ga", 0.8333, 0.6667, 0.4], ["Ga", 0.8333, 0.1667, 0.4], ["N", 0.1667, 0.6667, 0.3855], ["N", 0.3333, 1.0, 0.3855], ["N", 0.1667, 0.1667, 0.3855], ["N", 0.3333, 0.5, 0.3855], ["N", 0.5, 0.8333, 0.3855], ["N", 0.5, 0.3333, 0.3855], ["N", 0.6667, 0.6667, 0.3855], ["N", 0.8333, 1.0, 0.3855], ["N", 0.6667, 0.1667, 0.3855], ["N", 0.8333, 0.5, 0.3855], ["N", 0.0, 0.8333, 0.3855], ["N", 1.0, 0.3333, 0.3855], ["H", 0.3333, 1.0, 0.3624], ["H", 0.1667, 0.1667, 0.3624], ["H", 0.3333, 0.5, 0.3624], ["H", 0.5, 0.8333, 0.3624], ["H", 0.6667, 0.6667, 0.3624], ["H", 0.6667, 0.1667, 0.3624], ["H", 0.8333, 0.5, 0.3624], ["H", 0.0, 0.8333, 0.3624], ["H", 1.0, 0.3333, 0.3624], ["Ga", 0.9989, 0.5035, 0.0009], ["Ga", 0.1708, 0.8349, 0.0001], ["Ga", 0.0045, 0.001, 0.9983], ["Ga", 0.168, 0.3355, 0.0029], ["Ga", 0.3379, 0.6692, 0.9986], ["Ga", 0.3382, 0.1719, 0.9989], ["Ga", 0.5004, 0.5025, 0.0012], ["Ga", 0.6736, 0.8401, 0.9991], ["Ga", 0.5047, 0.0067, 0.9987], ["Ga", 0.6694, 0.339, 0.9985], ["Ga", 0.8396, 0.6723, 0.0022], ["Ga", 0.8357, 0.1684, 0.0004], ["N", 0.1694, 0.6654, 0.0144], ["N", 0.3389, 0.0065, 0.0139], ["N", 0.17, 0.1677, 0.0141], ["N", 0.3346, 0.5037, 0.0155], ["N", 0.5049, 0.8397, 0.0135], ["N", 0.5037, 0.3373, 0.0145], ["N", 0.6688, 0.671, 0.0141], ["N", 0.8388, 0.0037, 0.0143], ["N", 0.6697, 0.1719, 0.0135], ["N", 0.8327, 0.5013, 0.0153], ["N", 0.0073, 0.8382, 0.0154], ["N", 0.9999, 0.3358, 0.0149], ["Ga", 0.1674, 0.6664, 0.0585], ["Ga", 0.3344, 0.0012, 0.0582], ["Ga", 0.1671, 0.1657, 0.0584], ["Ga", 0.3337, 0.5013, 0.0592], ["Ga", 0.5007, 0.8344, 0.058], ["Ga", 0.5006, 0.3335, 0.0585], ["Ga", 0.6669, 0.6675, 0.0586], ["Ga", 0.8344, 0.0002, 0.0584], ["Ga", 0.6668, 0.1674, 0.0582], ["Ga", 0.8328, 0.4995, 0.059], ["Ga", 0.0016, 0.8346, 0.059], ["Ga", 0.9996, 0.3336, 0.059], ["N", 0.0, 0.5, 0.0733], ["N", 0.1667, 0.8333, 0.0733], ["N", 0.0, 0.0, 0.0733], ["N", 0.1667, 0.3333, 0.0733], ["N", 0.3333, 0.6667, 0.0733], ["N", 0.3333, 0.1667, 0.0733], ["N", 0.5, 0.5, 0.0733], ["N", 0.6667, 0.8333, 0.0733], ["N", 0.5, 0.0, 0.0733], ["N", 0.6667, 0.3333, 0.0733], ["N", 0.8333, 0.6667, 0.0733], ["N", 0.8333, 0.1667, 0.0733], ["Ga", 0.0, 0.5, 0.1176], ["Ga", 0.1667, 0.8333, 0.1176], ["Ga", 0.0, 0.0, 0.1176], ["Ga", 0.1667, 0.3333, 0.1176], ["Ga", 0.3333, 0.6667, 0.1176], ["Ga", 0.3333, 0.1667, 0.1176], ["Ga", 0.5, 0.5, 0.1176], ["Ga", 0.6667, 0.8333, 0.1176], ["Ga", 0.5, 0.0, 0.1176], ["Ga", 0.6667, 0.3333, 0.1176], ["Ga", 0.8333, 0.6667, 0.1176], ["Ga", 0.8333, 0.1667, 0.1176], ["N", 0.1667, 0.6667, 0.1321], ["N", 0.3333, 1.0, 0.1321], ["N", 0.1667, 0.1667, 0.1321], ["N", 0.3333, 0.5, 0.1321], ["N", 0.5, 0.8333, 0.1321], ["N", 0.5, 0.3333, 0.1321], ["N", 0.6667, 0.6667, 0.1321], ["N", 0.8333, 1.0, 0.1321], ["N", 0.6667, 0.1667, 0.1321], ["N", 0.8333, 0.5, 0.1321], ["N", 0.0, 0.8333, 0.1321], ["N", 1.0, 0.3333, 0.1321], ["Ga", 0.1667, 0.6667, 0.1764], ["Ga", 0.3333, 1.0, 0.1764], ["Ga", 0.1667, 0.1667, 0.1764], ["Ga", 0.3333, 0.5, 0.1764], ["Ga", 0.5, 0.8333, 0.1764], ["Ga", 0.5, 0.3333, 0.1764], ["Ga", 0.6667, 0.6667, 0.1764], ["Ga", 0.8333, 1.0, 0.1764], ["Ga", 0.6667, 0.1667, 0.1764], ["Ga", 0.8333, 0.5, 0.1764], ["Ga", 0.0, 0.8333, 0.1764], ["Ga", 1.0, 0.3333, 0.1764], ["N", 0.0, 0.5, 0.1909], ["N", 0.1667, 0.8333, 0.1909], ["N", 0.0, 0.0, 0.1909], ["N", 0.1667, 0.3333, 0.1909], ["N", 0.3333, 0.6667, 0.1909], ["N", 0.3333, 0.1667, 0.1909], ["N", 0.5, 0.5, 0.1909], ["N", 0.6667, 0.8333, 0.1909], ["N", 0.5, 0.0, 0.1909], ["N", 0.6667, 0.3333, 0.1909], ["N", 0.8333, 0.6667, 0.1909], ["N", 0.8333, 0.1667, 0.1909], ["Ga", 0.0, 0.5, 0.2352], ["Ga", 0.1667, 0.8333, 0.2352], ["Ga", 0.0, 0.0, 0.2352], ["Ga", 0.1667, 0.3333, 0.2352], ["Ga", 0.3333, 0.6667, 0.2352], ["Ga", 0.3333, 0.1667, 0.2352], ["Ga", 0.5, 0.5, 0.2352], ["Ga", 0.6667, 0.8333, 0.2352], ["Ga", 0.5, 0.0, 0.2352], ["Ga", 0.6667, 0.3333, 0.2352], ["Ga", 0.8333, 0.6667, 0.2352], ["Ga", 0.8333, 0.1667, 0.2352], ["N", 0.1667, 0.6667, 0.2497], ["N", 0.3333, 1.0, 0.2497], ["N", 0.1667, 0.1667, 0.2497], ["N", 0.3333, 0.5, 0.2497], ["N", 0.5, 0.8333, 0.2497], ["N", 0.5, 0.3333, 0.2497], ["N", 0.6667, 0.6667, 0.2497], ["N", 0.8333, 1.0, 0.2497], ["N", 0.6667, 0.1667, 0.2497], ["N", 0.8333, 0.5, 0.2497], ["N", 0.0, 0.8333, 0.2497], ["N", 1.0, 0.3333, 0.2497], ["H", 0.3333, 1.0, 0.2728], ["H", 0.1667, 0.1667, 0.2728], ["H", 0.3333, 0.5, 0.2728], ["H", 0.5, 0.8333, 0.2728], ["H", 0.6667, 0.6667, 0.2728], ["H", 0.6667, 0.1667, 0.2728], ["H", 0.8333, 0.5, 0.2728], ["H", 0.0, 0.8333, 0.2728], ["H", 1.0, 0.3333, 0.2728], ["O", 0.9948, 0.528, 0.6758], ["O", 0.8982, 0.3894, 0.7907], ["O", 0.2185, 0.5479, 0.7267], ["O", 0.3218, 0.6375, 0.8504], ["O", 0.8976, 0.2041, 0.9011], ["O", 0.4335, 0.504, 0.9025], ["Ta", 0.4769, 0.4081, 0.8676], ["O", 0.4135, 0.2706, 0.9018], ["O", 0.4253, 0.4479, 0.7396], ["O", 0.7566, 0.5463, 0.7908], ["O", 0.6463, 0.1425, 0.9019], ["O", 0.344, 0.9307, 0.7846], ["Hf", 0.5435, 0.6737, 0.9308], ["O", 0.2981, 0.6412, 0.6757], ["O", 0.6866, 0.8321, 0.6772], ["Hf", 0.3393, 0.5255, 0.811], ["Ta", 0.6107, 0.4884, 0.7613], ["O", 0.1512, 0.5263, 0.8085], ["Hf", 0.3196, 0.3402, 0.9333], ["Hf", 0.2662, 0.7668, 0.8189], ["O", 0.5007, 0.9769, 0.6739], ["O", 0.2629, 0.8166, 0.731], ["O", 0.7683, 0.1596, 0.8472], ["Hf", 0.3564, 0.8417, 0.9339], ["O", 0.8985, 0.7261, 0.8311], ["Hf", 0.8537, 0.8181, 0.7056], ["O", 0.8814, 0.2386, 0.7289], ["O", 0.3805, 0.6898, 0.9573], ["Ta", 0.8169, 0.5075, 0.7037], ["O", 0.7148, 0.5971, 0.723], ["O", 0.5257, 0.0267, 0.9546], ["O", 0.0474, 0.9609, 0.8873], ["O", 0.256, 0.1051, 0.7937], ["Hf", 0.1432, 0.9124, 0.7661], ["O", 0.8545, 0.6728, 0.6762], ["Hf", 0.2859, 0.2473, 0.7602], ["O", 0.1607, 0.3352, 0.9608], ["O", 0.0022, 0.9794, 0.9576], ["Ta", 0.1627, 0.557, 0.8761], ["O", 0.5111, 0.7755, 0.723], ["O", 0.0237, 0.1619, 0.8429], ["O", 0.0024, 0.9756, 0.7799], ["Hf", 0.0223, 0.3123, 0.8133], ["O", 0.4871, 0.9281, 0.832], ["Hf", 0.8301, 0.5321, 0.9298], ["O", 0.5378, 0.0393, 0.7289], ["Ta", 0.8279, 0.9497, 0.7732], ["O", 0.6404, 0.9601, 0.773], ["Ta", 0.6657, 0.0255, 0.8181], ["O", 0.6933, 0.8517, 0.9566], ["Hf", 0.9335, 0.5749, 0.8162], ["O", 0.524, 0.5493, 0.794], ["O", 0.1475, 0.2244, 0.906], ["O", 0.8098, 0.1252, 0.6762], ["Ta", 0.7992, 0.3122, 0.8768], ["O", 0.9678, 0.4803, 0.9588], ["O", 0.0048, 0.8444, 0.7311], ["Hf", 0.7201, 0.6923, 0.8176], ["O", 0.6182, 0.5818, 0.8537], ["O", 0.9409, 0.4556, 0.9036], ["Hf", 0.8983, 0.8354, 0.9273], ["O", 0.4722, 0.5011, 0.9597], ["O", 0.2042, 0.3378, 0.7904], ["O", 0.2667, 0.9407, 0.8418], ["O", 0.3585, 0.1443, 0.6752], ["O", 0.365, 0.2052, 0.9569], ["Hf", 0.4414, 0.8553, 0.7569], ["Hf", 0.4007, 0.5751, 0.7081], ["O", 0.2783, 0.0736, 0.7369], ["O", 0.668, 0.35, 0.9559], ["O", 0.7167, 0.384, 0.7396], ["O", 0.7356, 0.7572, 0.7694], ["O", 0.9802, 0.0046, 0.6804], ["O", 0.8242, 0.9525, 0.9024], ["O", 0.0139, 0.3913, 0.8557], ["Hf", 0.415, 0.1086, 0.8152], ["O", 0.3311, 0.4001, 0.8459], ["Hf", 0.0104, 0.3476, 0.9362], ["O", 0.7071, 0.3688, 0.676], ["Hf", 0.6463, 0.9718, 0.6998], ["O", 0.9788, 0.7215, 0.9084], ["O", 0.221, 0.7238, 0.9002], ["Hf", 0.3554, 0.007, 0.7022], ["O", 0.0968, 0.6734, 0.8509], ["O", 0.4926, 0.3024, 0.7729], ["O", 0.6824, 0.3811, 0.8989], ["O", 0.1089, 0.3057, 0.6764], ["Hf", 0.7101, 0.0225, 0.9261], ["Hf", 0.1632, 0.8644, 0.8824], ["O", 0.6158, 0.1565, 0.7974], ["O", 0.1836, 0.4698, 0.9099], ["Hf", 0.5189, 0.1978, 0.926], ["Ta", 0.1547, 0.6492, 0.7045], ["O", 0.0969, 0.735, 0.7912], ["O", 0.4717, 0.5159, 0.6751], ["O", 0.9857, 0.5853, 0.7275], ["O", 0.4863, 0.2665, 0.8438], ["O", 0.8666, 0.1441, 0.7891], ["O", 0.7104, 0.6562, 0.9188], ["O", 0.8244, 0.9759, 0.7282], ["O", 0.8431, 0.1701, 0.9579], ["O", 0.5332, 0.841, 0.9117], ["Ta", 0.9994, 0.1061, 0.8828], ["Ta", 0.9881, 0.1766, 0.7042], ["O", 0.3907, 0.7155, 0.7905], ["O", 0.1207, 0.2028, 0.7329], ["O", 0.7445, 0.8954, 0.8183], ["O", 0.3375, 0.9912, 0.9073], ["O", 0.8669, 0.6783, 0.9616], ["Hf", 0.7645, 0.2509, 0.7624], ["O", 0.2157, 0.83, 0.9612], ["O", 0.8011, 0.4245, 0.8459], ["O", 0.1996, 0.8301, 0.6779]]}, "structure_after_r2scan": {"lattice_angstrom": [[9.567, 5.524, 0.0], [-9.567, 5.524, 0.0], [0.0, 0.0, 44.175]], "sites_fractional": [["Ga", 0.9953, 0.4988, 0.6344], ["Ga", 0.1671, 0.8303, 0.636], ["Ga", 0.9964, 0.9994, 0.6374], ["Ga", 0.1587, 0.3296, 0.6356], ["Ga", 0.3267, 0.6611, 0.6345], ["Ga", 0.3335, 0.1636, 0.6356], ["Ga", 0.4932, 0.4969, 0.6356], ["Ga", 0.6659, 0.8275, 0.6352], ["Ga", 0.4952, 0.9938, 0.6324], ["Ga", 0.6652, 0.3325, 0.635], ["Ga", 0.8323, 0.6634, 0.6339], ["Ga", 0.8263, 0.1599, 0.6343], ["N", 0.1625, 0.6642, 0.6199], ["N", 0.3297, 0.9955, 0.6196], ["N", 0.1641, 0.1641, 0.6223], ["N", 0.3247, 0.4938, 0.6203], ["N", 0.4978, 0.8258, 0.6205], ["N", 0.4984, 0.3325, 0.6213], ["N", 0.6643, 0.6617, 0.6208], ["N", 0.8315, 0.9958, 0.6203], ["N", 0.6625, 0.1645, 0.6205], ["N", 0.8304, 0.4982, 0.6195], ["N", 0.0004, 0.8345, 0.6223], ["N", 0.9923, 0.3298, 0.6209], ["Ga", 0.1663, 0.6668, 0.5762], ["Ga", 0.3324, 0.9993, 0.5761], ["Ga", 0.1662, 0.1662, 0.5773], ["Ga", 0.332, 0.499, 0.5765], ["Ga", 0.4999, 0.8317, 0.5763], ["Ga", 0.4999, 0.3335, 0.5769], ["Ga", 0.6661, 0.6659, 0.5765], ["Ga", 0.8335, 0.9992, 0.5764], ["Ga", 0.6665, 0.167, 0.5762], ["Ga", 0.8331, 0.4998, 0.5759], ["Ga", 0.0008, 0.8343, 0.5771], ["Ga", 0.9992, 0.3332, 0.5765], ["N", 0.0, 0.5, 0.5619], ["N", 0.1667, 0.8333, 0.5619], ["N", 0.0, 0.0, 0.5619], ["N", 0.1667, 0.3333, 0.5619], ["N", 0.3333, 0.6667, 0.5619], ["N", 0.3333, 0.1667, 0.5619], ["N", 0.5, 0.5, 0.5619], ["N", 0.6667, 0.8333, 0.5619], ["N", 0.5, 0.0, 0.5619], ["N", 0.6667, 0.3333, 0.5619], ["N", 0.8333, 0.6667, 0.5619], ["N", 0.8333, 0.1667, 0.5619], ["Ga", 0.0, 0.5, 0.5176], ["Ga", 0.1667, 0.8333, 0.5176], ["Ga", 0.0, 0.0, 0.5176], ["Ga", 0.1667, 0.3333, 0.5176], ["Ga", 0.3333, 0.6667, 0.5176], ["Ga", 0.3333, 0.1667, 0.5176], ["Ga", 0.5, 0.5, 0.5176], ["Ga", 0.6667, 0.8333, 0.5176], ["Ga", 0.5, 0.0, 0.5176], ["Ga", 0.6667, 0.3333, 0.5176], ["Ga", 0.8333, 0.6667, 0.5176], ["Ga", 0.8333, 0.1667, 0.5176], ["N", 0.1667, 0.6667, 0.5031], ["N", 0.3333, 1.0, 0.5031], ["N", 0.1667, 0.1667, 0.5031], ["N", 0.3333, 0.5, 0.5031], ["N", 0.5, 0.8333, 0.5031], ["N", 0.5, 0.3333, 0.5031], ["N", 0.6667, 0.6667, 0.5031], ["N", 0.8333, 1.0, 0.5031], ["N", 0.6667, 0.1667, 0.5031], ["N", 0.8333, 0.5, 0.5031], ["N", 0.0, 0.8333, 0.5031], ["N", 1.0, 0.3333, 0.5031], ["Ga", 0.1667, 0.6667, 0.4588], ["Ga", 0.3333, 1.0, 0.4588], ["Ga", 0.1667, 0.1667, 0.4588], ["Ga", 0.3333, 0.5, 0.4588], ["Ga", 0.5, 0.8333, 0.4588], ["Ga", 0.5, 0.3333, 0.4588], ["Ga", 0.6667, 0.6667, 0.4588], ["Ga", 0.8333, 1.0, 0.4588], ["Ga", 0.6667, 0.1667, 0.4588], ["Ga", 0.8333, 0.5, 0.4588], ["Ga", 0.0, 0.8333, 0.4588], ["Ga", 1.0, 0.3333, 0.4588], ["N", 0.0, 0.5, 0.4443], ["N", 0.1667, 0.8333, 0.4443], ["N", 0.0, 0.0, 0.4443], ["N", 0.1667, 0.3333, 0.4443], ["N", 0.3333, 0.6667, 0.4443], ["N", 0.3333, 0.1667, 0.4443], ["N", 0.5, 0.5, 0.4443], ["N", 0.6667, 0.8333, 0.4443], ["N", 0.5, 0.0, 0.4443], ["N", 0.6667, 0.3333, 0.4443], ["N", 0.8333, 0.6667, 0.4443], ["N", 0.8333, 0.1667, 0.4443], ["Ga", 0.0, 0.5, 0.4], ["Ga", 0.1667, 0.8333, 0.4], ["Ga", 0.0, 0.0, 0.4], ["Ga", 0.1667, 0.3333, 0.4], ["Ga", 0.3333, 0.6667, 0.4], ["Ga", 0.3333, 0.1667, 0.4], ["Ga", 0.5, 0.5, 0.4], ["Ga", 0.6667, 0.8333, 0.4], ["Ga", 0.5, 0.0, 0.4], ["Ga", 0.6667, 0.3333, 0.4], ["Ga", 0.8333, 0.6667, 0.4], ["Ga", 0.8333, 0.1667, 0.4], ["N", 0.1667, 0.6667, 0.3855], ["N", 0.3333, 1.0, 0.3855], ["N", 0.1667, 0.1667, 0.3855], ["N", 0.3333, 0.5, 0.3855], ["N", 0.5, 0.8333, 0.3855], ["N", 0.5, 0.3333, 0.3855], ["N", 0.6667, 0.6667, 0.3855], ["N", 0.8333, 1.0, 0.3855], ["N", 0.6667, 0.1667, 0.3855], ["N", 0.8333, 0.5, 0.3855], ["N", 0.0, 0.8333, 0.3855], ["N", 1.0, 0.3333, 0.3855], ["H", 0.3333, 1.0, 0.3624], ["H", 0.1667, 0.1667, 0.3624], ["H", 0.3333, 0.5, 0.3624], ["H", 0.5, 0.8333, 0.3624], ["H", 0.6667, 0.6667, 0.3624], ["H", 0.6667, 0.1667, 0.3624], ["H", 0.8333, 0.5, 0.3624], ["H", 0.0, 0.8333, 0.3624], ["H", 1.0, 0.3333, 0.3624], ["Ga", 0.9993, 0.5028, 0.0007], ["Ga", 0.1715, 0.8346, 0.0001], ["Ga", 0.0053, 0.0009, 0.9987], ["Ga", 0.1682, 0.3366, 0.003], ["Ga", 0.3386, 0.6695, 0.9988], ["Ga", 0.3384, 0.1719, 0.9992], ["Ga", 0.5008, 0.5025, 0.0014], ["Ga", 0.6741, 0.8397, 0.9993], ["Ga", 0.5051, 0.0065, 0.9986], ["Ga", 0.6698, 0.3393, 0.9983], ["Ga", 0.8401, 0.672, 0.0023], ["Ga", 0.8364, 0.1683, 0.0004], ["N", 0.17, 0.6653, 0.0144], ["N", 0.3397, 0.0065, 0.0138], ["N", 0.1707, 0.1688, 0.0141], ["N", 0.3354, 0.5041, 0.0156], ["N", 0.5057, 0.8399, 0.0135], ["N", 0.5042, 0.3375, 0.0145], ["N", 0.6694, 0.6709, 0.0141], ["N", 0.8393, 0.0036, 0.0144], ["N", 0.6702, 0.172, 0.0134], ["N", 0.8334, 0.5013, 0.0152], ["N", 0.0079, 0.8378, 0.0154], ["N", 0.0001, 0.3354, 0.0151], ["Ga", 0.1673, 0.6663, 0.0584], ["Ga", 0.3345, 0.0012, 0.0582], ["Ga", 0.1671, 0.166, 0.0585], ["Ga", 0.3337, 0.5013, 0.0592], ["Ga", 0.5008, 0.8345, 0.058], ["Ga", 0.5008, 0.3336, 0.0585], ["Ga", 0.6669, 0.6675, 0.0586], ["Ga", 0.8344, 0.0003, 0.0585], ["Ga", 0.6667, 0.1675, 0.0581], ["Ga", 0.8328, 0.4994, 0.0589], ["Ga", 0.0017, 0.8345, 0.059], ["Ga", 0.9995, 0.3336, 0.059], ["N", 0.0, 0.5, 0.0733], ["N", 0.1667, 0.8333, 0.0733], ["N", 0.0, 0.0, 0.0733], ["N", 0.1667, 0.3333, 0.0733], ["N", 0.3333, 0.6667, 0.0733], ["N", 0.3333, 0.1667, 0.0733], ["N", 0.5, 0.5, 0.0733], ["N", 0.6667, 0.8333, 0.0733], ["N", 0.5, 0.0, 0.0733], ["N", 0.6667, 0.3333, 0.0733], ["N", 0.8333, 0.6667, 0.0733], ["N", 0.8333, 0.1667, 0.0733], ["Ga", 0.0, 0.5, 0.1176], ["Ga", 0.1667, 0.8333, 0.1176], ["Ga", 0.0, 0.0, 0.1176], ["Ga", 0.1667, 0.3333, 0.1176], ["Ga", 0.3333, 0.6667, 0.1176], ["Ga", 0.3333, 0.1667, 0.1176], ["Ga", 0.5, 0.5, 0.1176], ["Ga", 0.6667, 0.8333, 0.1176], ["Ga", 0.5, 0.0, 0.1176], ["Ga", 0.6667, 0.3333, 0.1176], ["Ga", 0.8333, 0.6667, 0.1176], ["Ga", 0.8333, 0.1667, 0.1176], ["N", 0.1667, 0.6667, 0.1321], ["N", 0.3333, 1.0, 0.1321], ["N", 0.1667, 0.1667, 0.1321], ["N", 0.3333, 0.5, 0.1321], ["N", 0.5, 0.8333, 0.1321], ["N", 0.5, 0.3333, 0.1321], ["N", 0.6667, 0.6667, 0.1321], ["N", 0.8333, 1.0, 0.1321], ["N", 0.6667, 0.1667, 0.1321], ["N", 0.8333, 0.5, 0.1321], ["N", 0.0, 0.8333, 0.1321], ["N", 1.0, 0.3333, 0.1321], ["Ga", 0.1667, 0.6667, 0.1764], ["Ga", 0.3333, 1.0, 0.1764], ["Ga", 0.1667, 0.1667, 0.1764], ["Ga", 0.3333, 0.5, 0.1764], ["Ga", 0.5, 0.8333, 0.1764], ["Ga", 0.5, 0.3333, 0.1764], ["Ga", 0.6667, 0.6667, 0.1764], ["Ga", 0.8333, 1.0, 0.1764], ["Ga", 0.6667, 0.1667, 0.1764], ["Ga", 0.8333, 0.5, 0.1764], ["Ga", 0.0, 0.8333, 0.1764], ["Ga", 1.0, 0.3333, 0.1764], ["N", 0.0, 0.5, 0.1909], ["N", 0.1667, 0.8333, 0.1909], ["N", 0.0, 0.0, 0.1909], ["N", 0.1667, 0.3333, 0.1909], ["N", 0.3333, 0.6667, 0.1909], ["N", 0.3333, 0.1667, 0.1909], ["N", 0.5, 0.5, 0.1909], ["N", 0.6667, 0.8333, 0.1909], ["N", 0.5, 0.0, 0.1909], ["N", 0.6667, 0.3333, 0.1909], ["N", 0.8333, 0.6667, 0.1909], ["N", 0.8333, 0.1667, 0.1909], ["Ga", 0.0, 0.5, 0.2352], ["Ga", 0.1667, 0.8333, 0.2352], ["Ga", 0.0, 0.0, 0.2352], ["Ga", 0.1667, 0.3333, 0.2352], ["Ga", 0.3333, 0.6667, 0.2352], ["Ga", 0.3333, 0.1667, 0.2352], ["Ga", 0.5, 0.5, 0.2352], ["Ga", 0.6667, 0.8333, 0.2352], ["Ga", 0.5, 0.0, 0.2352], ["Ga", 0.6667, 0.3333, 0.2352], ["Ga", 0.8333, 0.6667, 0.2352], ["Ga", 0.8333, 0.1667, 0.2352], ["N", 0.1667, 0.6667, 0.2497], ["N", 0.3333, 1.0, 0.2497], ["N", 0.1667, 0.1667, 0.2497], ["N", 0.3333, 0.5, 0.2497], ["N", 0.5, 0.8333, 0.2497], ["N", 0.5, 0.3333, 0.2497], ["N", 0.6667, 0.6667, 0.2497], ["N", 0.8333, 1.0, 0.2497], ["N", 0.6667, 0.1667, 0.2497], ["N", 0.8333, 0.5, 0.2497], ["N", 0.0, 0.8333, 0.2497], ["N", 1.0, 0.3333, 0.2497], ["H", 0.3333, 1.0, 0.2728], ["H", 0.1667, 0.1667, 0.2728], ["H", 0.3333, 0.5, 0.2728], ["H", 0.5, 0.8333, 0.2728], ["H", 0.6667, 0.6667, 0.2728], ["H", 0.6667, 0.1667, 0.2728], ["H", 0.8333, 0.5, 0.2728], ["H", 0.0, 0.8333, 0.2728], ["H", 1.0, 0.3333, 0.2728], ["O", 0.9881, 0.5237, 0.6759], ["O", 0.8896, 0.3846, 0.7904], ["O", 0.2099, 0.542, 0.7268], ["O", 0.3196, 0.64, 0.8501], ["O", 0.8907, 0.2011, 0.9008], ["O", 0.4299, 0.5023, 0.903], ["Ta", 0.4679, 0.4054, 0.8675], ["O", 0.4049, 0.2674, 0.9017], ["O", 0.4139, 0.439, 0.7395], ["O", 0.7453, 0.5399, 0.7906], ["O", 0.6422, 0.1415, 0.9018], ["O", 0.3384, 0.9298, 0.7845], ["Hf", 0.5429, 0.6726, 0.9309], ["O", 0.2914, 0.6367, 0.6759], ["O", 0.6764, 0.8267, 0.6774], ["Hf", 0.3287, 0.5216, 0.8111], ["Ta", 0.5977, 0.479, 0.7615], ["O", 0.1396, 0.519, 0.8106], ["Hf", 0.3173, 0.3393, 0.9339], ["Hf", 0.2609, 0.769, 0.8191], ["O", 0.4932, 0.9728, 0.6738], ["O", 0.2523, 0.8113, 0.7314], ["O", 0.7624, 0.1584, 0.8466], ["Hf", 0.3551, 0.8389, 0.9336], ["O", 0.8888, 0.722, 0.8303], ["Hf", 0.8403, 0.8091, 0.7064], ["O", 0.8703, 0.2304, 0.7282], ["O", 0.3808, 0.6898, 0.9575], ["Ta", 0.8078, 0.5012, 0.7038], ["O", 0.7052, 0.59, 0.7235], ["O", 0.5252, 0.0244, 0.9546], ["O", 0.0509, 0.966, 0.8885], ["O", 0.2427, 0.0993, 0.7934], ["Hf", 0.1346, 0.9069, 0.7657], ["O", 0.8442, 0.6666, 0.6766], ["Hf", 0.2722, 0.2412, 0.7604], ["O", 0.1606, 0.3394, 0.961], ["O", 0.0056, 0.9795, 0.9581], ["Ta", 0.1571, 0.5572, 0.8748], ["O", 0.5023, 0.7696, 0.723], ["O", 0.0168, 0.1583, 0.8433], ["O", 0.9928, 0.9685, 0.7794], ["Hf", 0.0107, 0.3057, 0.814], ["O", 0.4818, 0.9213, 0.8323], ["Hf", 0.8218, 0.5309, 0.9291], ["O", 0.5286, 0.0335, 0.729], ["Ta", 0.8198, 0.9459, 0.7729], ["O", 0.63, 0.953, 0.7732], ["Ta", 0.6582, 0.0213, 0.818], ["O", 0.6938, 0.8497, 0.9568], ["Hf", 0.9245, 0.571, 0.8157], ["O", 0.5129, 0.5434, 0.7937], ["O", 0.1397, 0.2291, 0.9073], ["O", 0.802, 0.1194, 0.6757], ["Ta", 0.7928, 0.31, 0.8766], ["O", 0.9672, 0.4766, 0.9591], ["O", 0.9936, 0.8359, 0.731], ["Hf", 0.7107, 0.6882, 0.8171], ["O", 0.6089, 0.5787, 0.8531], ["O", 0.9306, 0.4511, 0.9041], ["Hf", 0.8991, 0.836, 0.928], ["O", 0.472, 0.5009, 0.96], ["O", 0.1942, 0.3333, 0.7907], ["O", 0.2653, 0.9421, 0.8418], ["O", 0.3501, 0.1399, 0.6755], ["O", 0.3634, 0.2047, 0.9572], ["Hf", 0.4324, 0.8499, 0.757], ["Hf", 0.3925, 0.5702, 0.7078], ["O", 0.2687, 0.0682, 0.7367], ["O", 0.6657, 0.3491, 0.9557], ["O", 0.7058, 0.3773, 0.7397], ["O", 0.7264, 0.7535, 0.7688], ["O", 0.9716, 0.9989, 0.6805], ["O", 0.8239, 0.9517, 0.9032], ["O", 0.0027, 0.3865, 0.8566], ["Hf", 0.4093, 0.112, 0.8134], ["O", 0.3205, 0.3981, 0.8466], ["Hf", 0.0085, 0.3467, 0.9355], ["O", 0.6997, 0.3618, 0.6762], ["Hf", 0.6383, 0.9687, 0.6999], ["O", 0.9781, 0.7222, 0.9085], ["O", 0.2206, 0.7256, 0.8993], ["Hf", 0.3465, 0.0023, 0.7023], ["O", 0.0894, 0.6732, 0.8508], ["O", 0.4805, 0.2933, 0.7743], ["O", 0.6725, 0.3781, 0.8983], ["O", 0.1041, 0.301, 0.6766], ["Hf", 0.7081, 0.023, 0.9261], ["Hf", 0.1619, 0.866, 0.8825], ["O", 0.609, 0.1526, 0.797], ["O", 0.1784, 0.4742, 0.9091], ["Hf", 0.5128, 0.1953, 0.9254], ["Ta", 0.1457, 0.6437, 0.7047], ["O", 0.091, 0.7326, 0.7914], ["O", 0.4666, 0.5105, 0.6755], ["O", 0.976, 0.5776, 0.7278], ["O", 0.476, 0.2639, 0.8436], ["O", 0.8575, 0.139, 0.789], ["O", 0.7099, 0.6532, 0.9191], ["O", 0.8155, 0.971, 0.7279], ["O", 0.8428, 0.1681, 0.958], ["O", 0.5336, 0.8403, 0.9119], ["Ta", 0.9964, 0.106, 0.8833], ["Ta", 0.9791, 0.1691, 0.7035], ["O", 0.3767, 0.7087, 0.79], ["O", 0.1063, 0.1934, 0.7334], ["O", 0.7374, 0.8912, 0.8179], ["O", 0.3363, 0.9919, 0.9078], ["O", 0.8656, 0.6774, 0.9617], ["Hf", 0.757, 0.2462, 0.7621], ["O", 0.2173, 0.8289, 0.9613], ["O", 0.7944, 0.4241, 0.8458], ["O", 0.1919, 0.8251, 0.678]]}, "definitions": "The barrier for holes is the channel's valence edge less the insulator's, and that for electrons is the insulator's conduction edge less the channel's. By our own rule, the glass's valence edge passes over one filled level for every 20 anions, which in oxides usually puts it 0.2 to 0.7 eV under the highest, and with nitrogen can put it further. Its conduction edge passes over up to as many empty levels that are spread over fewer than ten atoms.", "run_times": ["r²SCAN and HSE06 on the channel's crystal (4 atoms): 11 s on 16 vCPUs (Intel Xeon).", "melt, quench and vibrations of the glass with PET-MAD, 6 runs (104 atoms): 1,465 to 3,469 s each on 4 vCPUs (AMD EPYC, Intel Xeon).", "r²SCAN relaxation of the glass in the DFT code, 6 runs (104 atoms): 164 to 480 s each on 16 vCPUs (AMD EPYC).", "levels of the glass in the DFT code, once with HSE06 and twice with dielectric-dependent PBE0, 6 runs (104 atoms): 425 to 805 s each on 16 vCPUs (AMD EPYC, Intel Xeon).", "melt and quench of the insulator on the channel with PET-MAD, 10 runs (281 atoms): 638 to 2,534 s each on 16 vCPUs (AMD EPYC, Intel Xeon).", "r²SCAN relaxation of the stack in the DFT code, 10 runs (371 atoms): 444 to 1,851 s each on 16 vCPUs (AMD EPYC, Intel Xeon)."]}